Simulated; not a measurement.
{"formula": "Ni2B", "space_group": "Pnma", "property": "electric field gradients and quadrupole couplings", "method": {"name": "r²SCAN", "program": "our DFT code", "known_error": "In our tests on 74 crystals, 83 quadrupole couplings of various elements lay typically 10% from the measured ones, and within 25% four times in five, though small ones can be far off."}, "notes": ["The gradients are for atoms at rest. Vzz is the tensor's principal value of largest size. A coupling is the size of eQVzz/h, for the isotope's tabulated quadrupole moment Q (Stone, IAEA, INDC(NDS)-0833, 2021). A site's number counts its element's sites in the structure's order."], "caution": "Some of these results are doubtful; see the notes after them.", "structure": {"cell": {"a": 5.203, "b": 3.205, "c": 6.234}, "sites": [["Ni", "4c", 0.0266, 0.25, 0.1685], ["Ni", "4c", 0.1476, 0.25, 0.5654], ["B", "4c", 0.2542, 0.25, 0.8774]], "relaxed_in": "r²SCAN", "starting_structure": "a calculated one from the Alexandria database"}, "values": {"sites": {"Ni1": {"Vzz_1e21_V_per_m2": -1.93, "asymmetry": 0.61, "isotope": "61Ni", "quadrupole_coupling_size_MHz": 7.54, "highest_NQR_line_MHz": 4.0}, "Ni2": {"Vzz_1e21_V_per_m2": 0.97, "asymmetry": 0.24, "isotope": "61Ni", "quadrupole_coupling_size_MHz": 3.82, "highest_NQR_line_MHz": 1.93}, "B": {"Vzz_1e21_V_per_m2": 0.38, "asymmetry": 0.96, "Vzz_axis": "at 75° to its shortest bond (to Ni)", "isotope": "11B", "quadrupole_coupling_size_MHz": 0.377, "highest_NQR_line_MHz": 0.216}}}, "ground_state": {"method": "r²SCAN", "program": "our DFT code", "energy_above_hull_meV_per_atom": 27, "magnetic_order": "none"}, "notes_on_the_results": {"notes": ["By Löwdin's projections, B's p orbital along the axis of Vzz holds 0.92 electrons, and the two across it 0.96 each on average. These counts move charge from anions to cations, so they compare only between sites with like neighbours, and to about 0.03 electron. In our tests an imbalance of under 0.2 electron followed the gradient poorly.", "The gradient at Ni1 and Ni2 is less sure than the known error says. In our repeats of gradients over 0.3 × 10²¹ V/m² that passed our other checks, our DFT code's and VASP's sizes differed by over a quarter at 17 of 48 sites of Ni and 12 of 44 of Ir, against 4% of all others.", "At Ni1 and Ni2, a coarser mesh of k-points may change the gradient by up to a quarter, or by 0.04 × 10²¹ V/m² where it is small.", "Where the asymmetry is near 1, Vzz's sign and axis say little.", "The remaining notes are on the crystal's structure and ground state.", "The crystal lies 27 meV per atom above another structure of this formula, a measured one (COD 1511265) in space group I4/mcm."]}, "run_times": {"this_property": ["Our DFT code, r²SCAN single point with electric field gradients (12 atoms, 1,764 k-points): 10 s on 16 vCPUs (AMD EPYC).", "Our DFT code, r²SCAN single point with electric field gradients (12 atoms, 840 k-points): 31 s on 4 vCPUs (AMD EPYC).", "Our DFT code, r²SCAN single point (12 atoms, 840 k-points): 42 s on 4 vCPUs (AMD EPYC).", "Together these used 7.5 vCPU-minutes."]}}